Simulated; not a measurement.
{"series": "Ions by the loss of Cl from MCl, in the gas", "what_changes": "the central atom, M", "about": "These values are gathered from the members' own records, and the series may have further members that aren't given here. A pair of members is compared in the methods that have both. The methods disagree on it if two put it in opposite orders, each by more than any stated margin, and it's otherwise too close to tell if one is within that margin. Signs are counted likewise. A percentage is null where the mean size is within the margin. Agreement between methods doesn't show that they're right.", "quantities": [{"quantity": "the threshold at 0 K of dissociative attachment, with the electron on what is lost, in eV", "methods_and_checks": ["A threshold is the least energy that an electron has to bring for the parts at rest, with no barrier or resonance calculated, and a negative one means that the step gives out energy. Single points in PySCF, in a triple-zeta basis with diffuse functions (quadruple zeta for CCSD(T)), on ωB97X-D3(BJ) structures, with a shared spin–orbit shift and, unless the value is vertical, zero-point energy. A member may never have been made. Each ion has the lowest form that any start reached. Other isomers weren't searched for, and may lie lower. Thresholds of attachment aren't checked against measurements."], "members": [{"member": "e⁻ + LiCl → Li + Cl⁻", "ωB97M-V": 1.25, "PBE0-D3(BJ)": 1.1, "r²SCAN-D4": 1.16, "B2GP-PLYP-D3(BJ)": 1.19, "CCSD(T)": 1.26}, {"member": "e⁻ + BeCl → Be + Cl⁻", "ωB97M-V": 0.27, "PBE0-D3(BJ)": 0.63, "r²SCAN-D4": 0.77, "B2GP-PLYP-D3(BJ)": 0.49, "CCSD(T)": 0.31}, {"member": "e⁻ + MgCl → Mg + Cl⁻", "ωB97M-V": -0.53, "PBE0-D3(BJ)": -0.22, "r²SCAN-D4": -0.04, "B2GP-PLYP-D3(BJ)": -0.27, "CCSD(T)": -0.33}, {"member": "e⁻ + CaCl → Ca + Cl⁻", "ωB97M-V": 0.48, "PBE0-D3(BJ)": 0.77, "r²SCAN-D4": 1.01, "B2GP-PLYP-D3(BJ)": 0.61, "CCSD(T)": 0.57}, {"member": "e⁻ + SrCl → Sr + Cl⁻", "ωB97M-V": 0.56, "PBE0-D3(BJ)": 0.83, "r²SCAN-D4": 1.04, "B2GP-PLYP-D3(BJ)": 0.76, "CCSD(T)": 0.63}, {"member": "e⁻ + BaCl → Ba + Cl⁻", "ωB97M-V": 0.96, "PBE0-D3(BJ)": 1.25, "r²SCAN-D4": 1.47, "B2GP-PLYP-D3(BJ)": 1.16, "CCSD(T)": 1.01}, {"member": "e⁻ + ScCl → Sc + Cl⁻", "note": "The methods disagree on the spin of ScCl: the triplet is lower in PBE0-D3(BJ) and r²SCAN-D4, by up to 0.09 eV. The relaxed ScCl is taken as the singlet in every method. In ωB97M-V, ScCl is a mixture of spins (⟨S²⟩ is 0.41, against 0.00 for a pure singlet), and no energy is corrected for that.", "ωB97M-V": 0.93, "PBE0-D3(BJ)": 1.12, "r²SCAN-D4": 1.38, "B2GP-PLYP-D3(BJ)": 0.97, "CCSD(T)": 1.01}, {"member": "e⁻ + YCl → Y + Cl⁻", "note": "One determinant may give only part of the spin–orbit lowering of the free Y, so thresholds that produce it may be too high.", "ωB97M-V": 1.63, "PBE0-D3(BJ)": 1.6, "r²SCAN-D4": 1.41, "B2GP-PLYP-D3(BJ)": 1.79, "CCSD(T)": 1.77}, {"member": "e⁻ + LaCl → La + Cl⁻", "note": "The methods disagree on the spin of LaCl: the triplet is lower in r²SCAN-D4, by up to 0.02 eV. The relaxed LaCl is taken as the singlet in every method. The spin–orbit shift, which is only rough for a transition metal's ions, is 0.11 eV for this value. Its own record has more doubts.", "ωB97M-V": 1.52, "PBE0-D3(BJ)": 1.56, "r²SCAN-D4": 1.54, "B2GP-PLYP-D3(BJ)": 1.66, "CCSD(T)": 1.47}, {"member": "e⁻ + LuCl → Lu + Cl⁻", "note": "The spin–orbit shift, which is only rough for a transition metal's ions, is 0.12 eV for this value. One determinant may give only part of the spin–orbit lowering of the free Lu, so thresholds that produce it may be too high.", "ωB97M-V": 2.06, "PBE0-D3(BJ)": 2.01, "r²SCAN-D4": 1.91, "B2GP-PLYP-D3(BJ)": 2.21, "CCSD(T)": 2.13}, {"member": "e⁻ + TiCl → Ti + Cl⁻", "note": "The methods disagree on the spin of Ti: the quintet is lower in r²SCAN-D4, by up to 0.37 eV. The relaxed Ti is taken as the triplet in every method.", "ωB97M-V": 0.75, "PBE0-D3(BJ)": 1.18, "r²SCAN-D4": 1.58, "B2GP-PLYP-D3(BJ)": 0.77, "CCSD(T)": 0.7}, {"member": "e⁻ + ZrCl → Zr + Cl⁻", "note": "The doublet of ZrCl lies too close to its quartet to be sure of its spin. One determinant may give only part of the spin–orbit lowering of the free Zr, so thresholds that produce it may be too high.", "ωB97M-V": 1.05, "PBE0-D3(BJ)": 1.49, "r²SCAN-D4": 1.52, "B2GP-PLYP-D3(BJ)": 1.11, "CCSD(T)": 0.96}, {"member": "e⁻ + HfCl → Hf + Cl⁻", "note": "In the reference determinant of B2GP-PLYP-D3(BJ), HfCl is a mixture of spins (⟨S²⟩ is 0.90, against 0.75 for a pure doublet), which makes B2GP-PLYP-D3(BJ) less sure. One determinant may give only part of the spin–orbit lowering of the free Hf, so thresholds that produce it may be too high.", "ωB97M-V": 1.49, "PBE0-D3(BJ)": 1.52, "r²SCAN-D4": 1.54, "B2GP-PLYP-D3(BJ)": 1.57, "CCSD(T)": 1.59}, {"member": "e⁻ + VCl → V + Cl⁻", "note": "The methods disagree on the spin of V: the sextet is lower in PBE0-D3(BJ) and r²SCAN-D4, by up to 0.53 eV. The relaxed V is taken as the quartet in every method.", "ωB97M-V": 0.69, "PBE0-D3(BJ)": 1.16, "r²SCAN-D4": 1.37, "B2GP-PLYP-D3(BJ)": 0.67, "CCSD(T)": 0.62}, {"member": "e⁻ + NbCl → Nb + Cl⁻", "ωB97M-V": 0.95, "PBE0-D3(BJ)": 0.94, "r²SCAN-D4": 0.94, "B2GP-PLYP-D3(BJ)": 1.07, "CCSD(T)": 0.99}, {"member": "e⁻ + TaCl → Ta + Cl⁻", "note": "The methods disagree on the spin of TaCl: the quintet is lower in PBE0-D3(BJ) and r²SCAN-D4, by up to 0.22 eV. The relaxed TaCl is taken as the triplet in every method. In the reference determinant of B2GP-PLYP-D3(BJ), TaCl is a mixture of spins (⟨S²⟩ is 2.36, against 2.00 for a pure triplet), which makes B2GP-PLYP-D3(BJ) less sure. Its own record has more doubts.", "ωB97M-V": 0.7, "PBE0-D3(BJ)": 0.81, "r²SCAN-D4": 0.87, "B2GP-PLYP-D3(BJ)": 0.75, "CCSD(T)": 0.76}, {"member": "e⁻ + CrCl → Cr + Cl⁻", "ωB97M-V": 0.33, "PBE0-D3(BJ)": 0.24, "r²SCAN-D4": 0.27, "B2GP-PLYP-D3(BJ)": 0.33, "CCSD(T)": 0.36}, {"member": "e⁻ + MoCl → Mo + Cl⁻", "ωB97M-V": 0.26, "PBE0-D3(BJ)": 0.23, "r²SCAN-D4": 0.2, "B2GP-PLYP-D3(BJ)": 0.33, "CCSD(T)": 0.2}, {"member": "e⁻ + WCl → W + Cl⁻", "note": "The quintet of W lies too close to its septet to be sure of its spin.", "ωB97M-V": 0.7, "PBE0-D3(BJ)": 0.66, "r²SCAN-D4": 0.67, "B2GP-PLYP-D3(BJ)": 0.82, "CCSD(T)": 0.62}, {"member": "e⁻ + MnCl → Mn + Cl⁻", "ωB97M-V": -0.26, "PBE0-D3(BJ)": 0.23, "r²SCAN-D4": 0.52, "B2GP-PLYP-D3(BJ)": -0.1, "CCSD(T)": -0.06}, {"member": "e⁻ + ReCl → Re + Cl⁻", "note": "The methods disagree on the spin of ReCl: in CCSD(T) the septet, at the anion's structure, is 0.11 eV below the relaxed quintet that is given, in electronic energy. The methods disagree on the spin of ReCl: the septet is lower in PBE0-D3(BJ) and r²SCAN-D4, by up to 0.31 eV. The relaxed ReCl is taken as the quintet in every method. The spin–orbit shift, which is only rough for a transition metal's ions, is 0.33 eV for this value.", "ωB97M-V": -0.21, "PBE0-D3(BJ)": -0.03, "r²SCAN-D4": 0.07, "B2GP-PLYP-D3(BJ)": -0.17, "CCSD(T)": -0.35}, {"member": "e⁻ + FeCl → Fe + Cl⁻", "note": "The methods disagree on the spin of FeCl: the quartet is lower in ωB97M-V, by up to 0.14 eV. The relaxed FeCl is taken as the sextet in every method.", "ωB97M-V": -0.25, "PBE0-D3(BJ)": 0.17, "r²SCAN-D4": 0.32, "B2GP-PLYP-D3(BJ)": -0.12, "CCSD(T)": -0.07}, {"member": "e⁻ + RuCl → Ru + Cl⁻", "note": "The spin–orbit shift, which is only rough for a transition metal's ions, is 0.16 eV for this value. One determinant may give only part of the spin–orbit lowering of the free Ru, so thresholds that produce it may be too high.", "ωB97M-V": 0.36, "PBE0-D3(BJ)": 0.17, "r²SCAN-D4": 0.19, "B2GP-PLYP-D3(BJ)": 0.16, "CCSD(T)": 0.12}, {"member": "e⁻ + OsCl → Os + Cl⁻", "note": "The spin–orbit shift, which is only rough for a transition metal's ions, is 0.31 eV for this value.", "ωB97M-V": -0.06, "PBE0-D3(BJ)": 0.21, "r²SCAN-D4": 0.39, "B2GP-PLYP-D3(BJ)": 0.03, "CCSD(T)": -0.14}, {"member": "e⁻ + CoCl → Co + Cl⁻", "note": "The double hybrid lies 0.62 eV outside the other functionals' range for this value. Either side may be wrong, as where one determinant describes a species badly. In the reference determinant of CCSD(T), CoCl is a mixture of spins (⟨S²⟩ is 2.62, against 2.00 for a pure triplet), which makes CCSD(T) and B2GP-PLYP-D3(BJ) less sure. Its own record has more doubts.", "ωB97M-V": 0.57, "PBE0-D3(BJ)": 0.36, "r²SCAN-D4": 0.39, "B2GP-PLYP-D3(BJ)": -0.27, "CCSD(T)": 0.42}, {"member": "e⁻ + RhCl → Rh + Cl⁻", "note": "The doublet of Rh lies too close to its quartet to be sure of its spin. One determinant may give only part of the spin–orbit lowering of the free Rh, so thresholds that produce it may be too high.", "ωB97M-V": 0.14, "PBE0-D3(BJ)": -0.01, "r²SCAN-D4": 0.0, "B2GP-PLYP-D3(BJ)": -0.04, "CCSD(T)": -0.06}, {"member": "e⁻ + IrCl → Ir + Cl⁻", "ωB97M-V": 0.02, "PBE0-D3(BJ)": -0.03, "r²SCAN-D4": 0.14, "B2GP-PLYP-D3(BJ)": -0.05, "CCSD(T)": -0.07}, {"member": "e⁻ + NiCl → Ni + Cl⁻", "note": "The double hybrid lies 0.91 eV outside the other functionals' range for this value. Either side may be wrong, as where one determinant describes a species badly. In the reference determinant of B2GP-PLYP-D3(BJ), NiCl is a mixture of spins (⟨S²⟩ is 1.59, against 0.75 for a pure doublet), which makes B2GP-PLYP-D3(BJ) less sure. Its own record has more doubts.", "ωB97M-V": 0.41, "PBE0-D3(BJ)": 0.23, "r²SCAN-D4": 0.23, "B2GP-PLYP-D3(BJ)": -0.68, "CCSD(T)": 0.27}, {"member": "e⁻ + PdCl → Pd + Cl⁻", "ωB97M-V": -0.78, "PBE0-D3(BJ)": -0.54, "r²SCAN-D4": -0.34, "B2GP-PLYP-D3(BJ)": -0.75, "CCSD(T)": -0.66}, {"member": "e⁻ + PtCl → Pt + Cl⁻", "note": "The singlet of Pt lies too close to its triplet to be sure of its spin.", "ωB97M-V": -0.18, "PBE0-D3(BJ)": -0.18, "r²SCAN-D4": -0.17, "B2GP-PLYP-D3(BJ)": -0.26, "CCSD(T)": -0.27}, {"member": "e⁻ + CuCl → Cu + Cl⁻", "ωB97M-V": 0.21, "PBE0-D3(BJ)": 0.1, "r²SCAN-D4": 0.19, "B2GP-PLYP-D3(BJ)": 0.14, "CCSD(T)": 0.22}, {"member": "e⁻ + AgCl → Ag + Cl⁻", "ωB97M-V": -0.26, "PBE0-D3(BJ)": -0.42, "r²SCAN-D4": -0.39, "B2GP-PLYP-D3(BJ)": -0.43, "CCSD(T)": -0.4}, {"member": "e⁻ + AuCl → Au + Cl⁻", "ωB97M-V": -0.62, "PBE0-D3(BJ)": -0.61, "r²SCAN-D4": -0.52, "B2GP-PLYP-D3(BJ)": -0.67, "CCSD(T)": -0.64}, {"member": "e⁻ + ZnCl → Zn + Cl⁻", "ωB97M-V": -1.47, "PBE0-D3(BJ)": -1.3, "r²SCAN-D4": -1.22, "B2GP-PLYP-D3(BJ)": -1.41, "CCSD(T)": -1.42}, {"member": "e⁻ + CdCl → Cd + Cl⁻", "ωB97M-V": -1.59, "PBE0-D3(BJ)": -1.51, "r²SCAN-D4": -1.45, "B2GP-PLYP-D3(BJ)": -1.67, "CCSD(T)": -1.72}, {"member": "e⁻ + BCl → B + Cl⁻", "ωB97M-V": 1.75, "PBE0-D3(BJ)": 1.73, "r²SCAN-D4": 1.68, "B2GP-PLYP-D3(BJ)": 1.62, "CCSD(T)": 1.68}, {"member": "e⁻ + AlCl → Al + Cl⁻", "ωB97M-V": 1.72, "PBE0-D3(BJ)": 1.58, "r²SCAN-D4": 1.57, "B2GP-PLYP-D3(BJ)": 1.64, "CCSD(T)": 1.65}, {"member": "e⁻ + GaCl → Ga + Cl⁻", "ωB97M-V": 1.17, "PBE0-D3(BJ)": 1.21, "r²SCAN-D4": 1.23, "B2GP-PLYP-D3(BJ)": 1.23, "CCSD(T)": 1.19}, {"member": "e⁻ + CCl → C + Cl⁻", "ωB97M-V": 0.6, "PBE0-D3(BJ)": 0.79, "r²SCAN-D4": 0.73, "B2GP-PLYP-D3(BJ)": 0.52, "CCSD(T)": 0.55}, {"member": "e⁻ + SiCl → Si + Cl⁻", "ωB97M-V": 0.88, "PBE0-D3(BJ)": 0.9, "r²SCAN-D4": 0.88, "B2GP-PLYP-D3(BJ)": 0.82, "CCSD(T)": 0.8}, {"member": "e⁻ + GeCl → Ge + Cl⁻", "note": "One determinant may give only part of the spin–orbit lowering of the free Ge, so thresholds that produce it may be too high.", "ωB97M-V": 0.48, "PBE0-D3(BJ)": 0.57, "r²SCAN-D4": 0.6, "B2GP-PLYP-D3(BJ)": 0.52, "CCSD(T)": 0.45}, {"member": "e⁻ + SnCl → Sn + Cl⁻", "note": "One determinant may give only part of the spin–orbit lowering of the free Sn, so thresholds that produce it may be too high.", "ωB97M-V": 0.3, "PBE0-D3(BJ)": 0.37, "r²SCAN-D4": 0.39, "B2GP-PLYP-D3(BJ)": 0.35, "CCSD(T)": 0.28}, {"member": "e⁻ + PbCl → Pb + Cl⁻", "note": "One determinant may give only part of the spin–orbit lowering of the free Pb, so thresholds that produce it may be too high.", "ωB97M-V": -0.29, "PBE0-D3(BJ)": -0.21, "r²SCAN-D4": -0.21, "B2GP-PLYP-D3(BJ)": -0.22, "CCSD(T)": -0.3}, {"member": "e⁻ + NCl → N + Cl⁻", "ωB97M-V": -0.75, "PBE0-D3(BJ)": -0.52, "r²SCAN-D4": -0.55, "B2GP-PLYP-D3(BJ)": -0.86, "CCSD(T)": -0.91}, {"member": "e⁻ + PCl → P + Cl⁻", "ωB97M-V": -0.15, "PBE0-D3(BJ)": -0.05, "r²SCAN-D4": -0.07, "B2GP-PLYP-D3(BJ)": -0.24, "CCSD(T)": -0.33}, {"member": "e⁻ + AsCl → As + Cl⁻", "ωB97M-V": -0.41, "PBE0-D3(BJ)": -0.29, "r²SCAN-D4": -0.28, "B2GP-PLYP-D3(BJ)": -0.43, "CCSD(T)": -0.55}, {"member": "e⁻ + SbCl → Sb + Cl⁻", "ωB97M-V": -0.43, "PBE0-D3(BJ)": -0.34, "r²SCAN-D4": -0.35, "B2GP-PLYP-D3(BJ)": -0.43, "CCSD(T)": -0.54}, {"member": "e⁻ + BiCl → Bi + Cl⁻", "ωB97M-V": -0.46, "PBE0-D3(BJ)": -0.38, "r²SCAN-D4": -0.42, "B2GP-PLYP-D3(BJ)": -0.45, "CCSD(T)": -0.59}, {"member": "e⁻ + ClO → O + Cl⁻", "ωB97M-V": -0.8, "PBE0-D3(BJ)": -0.7, "r²SCAN-D4": -0.62, "B2GP-PLYP-D3(BJ)": -0.99, "CCSD(T)": -0.92}, {"member": "e⁻ + SCl → S + Cl⁻", "ωB97M-V": -0.57, "PBE0-D3(BJ)": -0.48, "r²SCAN-D4": -0.49, "B2GP-PLYP-D3(BJ)": -0.72, "CCSD(T)": -0.72}, {"member": "e⁻ + SeCl → Se + Cl⁻", "ωB97M-V": -0.86, "PBE0-D3(BJ)": -0.7, "r²SCAN-D4": -0.72, "B2GP-PLYP-D3(BJ)": -0.9, "CCSD(T)": -0.92}, {"member": "e⁻ + TeCl → Te + Cl⁻", "ωB97M-V": -0.93, "PBE0-D3(BJ)": -0.8, "r²SCAN-D4": -0.85, "B2GP-PLYP-D3(BJ)": -0.94, "CCSD(T)": -0.96}, {"member": "e⁻ + BrCl → Br + Cl⁻", "ωB97M-V": -1.43, "PBE0-D3(BJ)": -1.28, "r²SCAN-D4": -1.33, "B2GP-PLYP-D3(BJ)": -1.46, "CCSD(T)": -1.41}, {"member": "e⁻ + ICl → I + Cl⁻", "ωB97M-V": -1.55, "PBE0-D3(BJ)": -1.39, "r²SCAN-D4": -1.47, "B2GP-PLYP-D3(BJ)": -1.54, "CCSD(T)": -1.49}], "agreement": {"margin": 0.05, "all methods": {"on_each_member's_sign": {"agree": 44, "disagree": 8, "too_close_to_tell": 2}, "on_each_pair's_order": {"agree": 1217, "disagree": 127, "too_close_to_tell": 87}}, "PBE0-D3(BJ) against ωB97M-V": {"on_each_member's_sign": {"agree": 47, "disagree": 3, "too_close_to_tell": 4}, "on_each_pair's_order": {"agree": 1300, "disagree": 46, "too_close_to_tell": 85}, "mean_difference": 0.0996, "mean_absolute_difference_as_percent_of_the_mean_size": 21.5, "mean_absolute_difference_in_changes_between_members_as_percent_of_their_mean_size": 20.0}, "r²SCAN-D4 against ωB97M-V": {"on_each_member's_sign": {"agree": 47, "disagree": 4, "too_close_to_tell": 3}, "on_each_pair's_order": {"agree": 1271, "disagree": 83, "too_close_to_tell": 77}, "mean_difference": 0.154, "mean_absolute_difference_as_percent_of_the_mean_size": 29.1, "mean_absolute_difference_in_changes_between_members_as_percent_of_their_mean_size": 28.0}, "B2GP-PLYP-D3(BJ) against ωB97M-V": {"on_each_member's_sign": {"agree": 49, "disagree": 2, "too_close_to_tell": 3}, "on_each_pair's_order": {"agree": 1298, "disagree": 53, "too_close_to_tell": 80}, "mean_difference": -0.0209, "mean_absolute_difference_as_percent_of_the_mean_size": 16.7, "mean_absolute_difference_in_changes_between_members_as_percent_of_their_mean_size": 18.7}, "CCSD(T) against ωB97M-V": {"on_each_member's_sign": {"agree": 52, "disagree": 1, "too_close_to_tell": 1}, "on_each_pair's_order": {"agree": 1336, "disagree": 19, "too_close_to_tell": 76}, "mean_difference": -0.0294, "mean_absolute_difference_as_percent_of_the_mean_size": 12.2, "mean_absolute_difference_in_changes_between_members_as_percent_of_their_mean_size": 11.6}}}, {"quantity": "the threshold at 0 K of dissociative ionisation, in eV", "methods_and_checks": ["A threshold is the least energy that an electron has to bring for the parts at rest, with no barrier or resonance calculated, and a negative one means that the step gives out energy. Single points in PySCF, in a triple-zeta basis with diffuse functions (quadruple zeta for CCSD(T)), on ωB97X-D3(BJ) structures, with a shared spin–orbit shift and, unless the value is vertical, zero-point energy. A member may never have been made. Each ion has the lowest form that any start reached. Other isomers weren't searched for, and may lie lower. The check that follows covers only the members that are marked as within it. On 16 measured thresholds of dissociative ionisation (of halomethanes, three hydrides and three carbonyls), ωB97M-V is off by a mean of 0.25 eV (2.1%), which passes the limit of 3% that was set beforehand, as do its trends."], "members": [{"member": "e⁻ + LiCl → Li⁺ + Cl + 2 e⁻", "ωB97M-V": 10.19, "PBE0-D3(BJ)": 10.19, "r²SCAN-D4": 10.12, "B2GP-PLYP-D3(BJ)": 10.16, "CCSD(T)": 10.16}, {"member": "e⁻ + BeCl → Be⁺ + Cl + 2 e⁻", "ωB97M-V": 12.89, "PBE0-D3(BJ)": 13.12, "r²SCAN-D4": 13.13, "B2GP-PLYP-D3(BJ)": 12.96, "CCSD(T)": 13.14}, {"member": "e⁻ + MgCl → Mg⁺ + Cl + 2 e⁻", "ωB97M-V": 10.75, "PBE0-D3(BJ)": 10.87, "r²SCAN-D4": 10.91, "B2GP-PLYP-D3(BJ)": 10.78, "CCSD(T)": 10.82}, {"member": "e⁻ + CaCl → Ca⁺ + Cl + 2 e⁻", "ωB97M-V": 10.21, "PBE0-D3(BJ)": 10.31, "r²SCAN-D4": 10.41, "B2GP-PLYP-D3(BJ)": 10.14, "CCSD(T)": 10.2}, {"member": "e⁻ + SrCl → Sr⁺ + Cl + 2 e⁻", "ωB97M-V": 9.91, "PBE0-D3(BJ)": 9.97, "r²SCAN-D4": 10.04, "B2GP-PLYP-D3(BJ)": 9.92, "CCSD(T)": 9.84}, {"member": "e⁻ + BaCl → Ba⁺ + Cl + 2 e⁻", "ωB97M-V": 9.8, "PBE0-D3(BJ)": 9.89, "r²SCAN-D4": 9.96, "B2GP-PLYP-D3(BJ)": 9.81, "CCSD(T)": 9.72}, {"member": "e⁻ + ScCl → Sc⁺ + Cl + 2 e⁻", "note": "The methods disagree on the spin of ScCl: the triplet is lower in PBE0-D3(BJ) and r²SCAN-D4, by up to 0.09 eV. The relaxed ScCl is taken as the singlet in every method. In ωB97M-V, ScCl is a mixture of spins (⟨S²⟩ is 0.41, against 0.00 for a pure singlet), and no energy is corrected for that. Its own record has more doubts.", "ωB97M-V": 10.99, "PBE0-D3(BJ)": 10.98, "r²SCAN-D4": 11.08, "B2GP-PLYP-D3(BJ)": 10.95, "CCSD(T)": 11.09}, {"member": "e⁻ + YCl → Y⁺ + Cl + 2 e⁻", "note": "The methods disagree on the spin of Y⁺: the triplet is lower in PBE0-D3(BJ) and r²SCAN-D4, by up to 0.10 eV. The relaxed Y⁺ is taken as the singlet in every method. In ωB97M-V, Y⁺ is a mixture of spins (⟨S²⟩ is 0.51, against 0.00 for a pure singlet), and no energy is corrected for that.", "ωB97M-V": 11.39, "PBE0-D3(BJ)": 11.37, "r²SCAN-D4": 11.15, "B2GP-PLYP-D3(BJ)": 11.42, "CCSD(T)": 11.41}, {"member": "e⁻ + LaCl → La⁺ + Cl + 2 e⁻", "note": "The methods disagree on the spin of LaCl: the triplet is lower in r²SCAN-D4, by up to 0.02 eV. The relaxed LaCl is taken as the singlet in every method. In ωB97M-V, LaCl is a mixture of spins (⟨S²⟩ is 0.33, against 0.00 for a pure singlet), and no energy is corrected for that. Its own record has more doubts.", "ωB97M-V": 10.61, "PBE0-D3(BJ)": 10.58, "r²SCAN-D4": 10.64, "B2GP-PLYP-D3(BJ)": 10.76, "CCSD(T)": 10.67}, {"member": "e⁻ + LuCl → Lu⁺ + Cl + 2 e⁻", "ωB97M-V": 10.91, "PBE0-D3(BJ)": 11.07, "r²SCAN-D4": 11.37, "B2GP-PLYP-D3(BJ)": 10.87, "CCSD(T)": 10.86}, {"member": "e⁻ + TiCl → Ti⁺ + Cl + 2 e⁻", "note": "ωB97M-V is 0.38 eV from CCSD(T) for this value, so the main value is unsure.", "ωB97M-V": 10.93, "PBE0-D3(BJ)": 11.12, "r²SCAN-D4": 11.27, "B2GP-PLYP-D3(BJ)": 11.09, "CCSD(T)": 11.31}, {"member": "e⁻ + ZrCl → Zr⁺ + Cl + 2 e⁻", "note": "The doublet of ZrCl lies too close to its quartet to be sure of its spin. One determinant may give only part of the spin–orbit lowering of the free Zr⁺, so thresholds that produce it may be too high.", "ωB97M-V": 11.2, "PBE0-D3(BJ)": 11.33, "r²SCAN-D4": 11.45, "B2GP-PLYP-D3(BJ)": 11.14, "CCSD(T)": 11.11}, {"member": "e⁻ + HfCl → Hf⁺ + Cl + 2 e⁻", "note": "The spin–orbit shift, which is only rough for a transition metal's ions, is 0.19 eV for this value. In the reference determinant of B2GP-PLYP-D3(BJ), HfCl is a mixture of spins (⟨S²⟩ is 0.90, against 0.75 for a pure doublet), which makes B2GP-PLYP-D3(BJ) less sure. Its own record has more doubts.", "ωB97M-V": 11.53, "PBE0-D3(BJ)": 11.62, "r²SCAN-D4": 11.66, "B2GP-PLYP-D3(BJ)": 11.58, "CCSD(T)": 11.55}, {"member": "e⁻ + VCl → V⁺ + Cl + 2 e⁻", "ωB97M-V": 10.9, "PBE0-D3(BJ)": 11.04, "r²SCAN-D4": 11.31, "B2GP-PLYP-D3(BJ)": 10.86, "CCSD(T)": 11.0}, {"member": "e⁻ + NbCl → Nb⁺ + Cl + 2 e⁻", "note": "One determinant may give only part of the spin–orbit lowering of the free Nb⁺, so thresholds that produce it may be too high.", "ωB97M-V": 11.12, "PBE0-D3(BJ)": 11.33, "r²SCAN-D4": 11.58, "B2GP-PLYP-D3(BJ)": 11.24, "CCSD(T)": 11.28}, {"member": "e⁻ + TaCl → Ta⁺ + Cl + 2 e⁻", "note": "The methods disagree on the spin of TaCl: the quintet is lower in PBE0-D3(BJ) and r²SCAN-D4, by up to 0.22 eV. The relaxed TaCl is taken as the triplet in every method. The spin–orbit shift, which is only rough for a transition metal's ions, is 0.16 eV for this value. Its own record has more doubts.", "ωB97M-V": 11.99, "PBE0-D3(BJ)": 11.72, "r²SCAN-D4": 11.69, "B2GP-PLYP-D3(BJ)": 11.87, "CCSD(T)": 11.92}, {"member": "e⁻ + CrCl → Cr⁺ + Cl + 2 e⁻", "ωB97M-V": 10.69, "PBE0-D3(BJ)": 10.83, "r²SCAN-D4": 11.21, "B2GP-PLYP-D3(BJ)": 10.61, "CCSD(T)": 10.66}, {"member": "e⁻ + MoCl → Mo⁺ + Cl + 2 e⁻", "ωB97M-V": 10.76, "PBE0-D3(BJ)": 10.94, "r²SCAN-D4": 11.25, "B2GP-PLYP-D3(BJ)": 10.81, "CCSD(T)": 10.81}, {"member": "e⁻ + WCl → W⁺ + Cl + 2 e⁻", "note": "The spin–orbit shift, which is only rough for a transition metal's ions, is 0.26 eV for this value.", "ωB97M-V": 11.86, "PBE0-D3(BJ)": 12.0, "r²SCAN-D4": 12.16, "B2GP-PLYP-D3(BJ)": 11.85, "CCSD(T)": 11.78}, {"member": "e⁻ + MnCl → Mn⁺ + Cl + 2 e⁻", "ωB97M-V": 10.89, "PBE0-D3(BJ)": 10.87, "r²SCAN-D4": 11.05, "B2GP-PLYP-D3(BJ)": 10.77, "CCSD(T)": 10.87}, {"member": "e⁻ + ReCl → Re⁺ + Cl + 2 e⁻", "note": "The methods disagree on the spin of ReCl: in CCSD(T) the septet, at the anion's structure, is 0.11 eV below the relaxed quintet that is given, in electronic energy. The methods disagree on the spin of ReCl: the septet is lower in PBE0-D3(BJ) and r²SCAN-D4, by up to 0.31 eV. The relaxed ReCl is taken as the quintet in every method. ωB97M-V is 0.45 eV from CCSD(T) for this value, so the main value is unsure. Its own record has more doubts.", "ωB97M-V": 11.34, "PBE0-D3(BJ)": 11.0, "r²SCAN-D4": 11.0, "B2GP-PLYP-D3(BJ)": 11.17, "CCSD(T)": 10.89}, {"member": "e⁻ + FeCl → Fe⁺ + Cl + 2 e⁻", "note": "The methods disagree on the spin of FeCl: the quartet is lower in ωB97M-V, by up to 0.14 eV. The relaxed FeCl is taken as the sextet in every method. The methods disagree on the spin of Fe⁺: the quartet is lower in ωB97M-V, by up to 0.13 eV. The relaxed Fe⁺ is taken as the sextet in every method.", "ωB97M-V": 11.41, "PBE0-D3(BJ)": 11.35, "r²SCAN-D4": 11.63, "B2GP-PLYP-D3(BJ)": 11.19, "CCSD(T)": 11.32}, {"member": "e⁻ + RuCl → Ru⁺ + Cl + 2 e⁻", "note": "One determinant may give only part of the spin–orbit lowering of the free Ru⁺, so thresholds that produce it may be too high.", "ωB97M-V": 10.82, "PBE0-D3(BJ)": 11.0, "r²SCAN-D4": 11.27, "B2GP-PLYP-D3(BJ)": 10.82, "CCSD(T)": 10.85}, {"member": "e⁻ + OsCl → Os⁺ + Cl + 2 e⁻", "note": "The spin–orbit shift, which is only rough for a transition metal's ions, is 0.29 eV for this value.", "ωB97M-V": 12.07, "PBE0-D3(BJ)": 11.91, "r²SCAN-D4": 12.19, "B2GP-PLYP-D3(BJ)": 11.93, "CCSD(T)": 11.72}, {"member": "e⁻ + CoCl → Co⁺ + Cl + 2 e⁻", "note": "The double hybrid lies 0.75 eV outside the other functionals' range for this value. Either side may be wrong, as where one determinant describes a species badly. In the reference determinant of CCSD(T), CoCl is a mixture of spins (⟨S²⟩ is 2.62, against 2.00 for a pure triplet), which makes CCSD(T) and B2GP-PLYP-D3(BJ) less sure. Its own record has more doubts.", "ωB97M-V": 11.41, "PBE0-D3(BJ)": 11.5, "r²SCAN-D4": 11.94, "B2GP-PLYP-D3(BJ)": 10.66, "CCSD(T)": 11.34}, {"member": "e⁻ + RhCl → Rh⁺ + Cl + 2 e⁻", "note": "One determinant may give only part of the spin–orbit lowering of the free Rh⁺, so thresholds that produce it may be too high.", "ωB97M-V": 10.84, "PBE0-D3(BJ)": 11.04, "r²SCAN-D4": 11.28, "B2GP-PLYP-D3(BJ)": 10.87, "CCSD(T)": 10.9}, {"member": "e⁻ + IrCl → Ir⁺ + Cl + 2 e⁻", "note": "The methods disagree on the spin of Ir⁺: the triplet is lower in ωB97M-V, by up to 0.13 eV. The relaxed Ir⁺ is taken as the quintet in every method.", "ωB97M-V": 12.47, "PBE0-D3(BJ)": 12.35, "r²SCAN-D4": 12.55, "B2GP-PLYP-D3(BJ)": 12.27, "CCSD(T)": 12.12}, {"member": "e⁻ + NiCl → Ni⁺ + Cl + 2 e⁻", "note": "The double hybrid lies 1.03 eV outside the other functionals' range for this value. Either side may be wrong, as where one determinant describes a species badly. In the reference determinant of B2GP-PLYP-D3(BJ), NiCl is a mixture of spins (⟨S²⟩ is 1.59, against 0.75 for a pure doublet), which makes B2GP-PLYP-D3(BJ) less sure. Its own record has more doubts.", "ωB97M-V": 11.5, "PBE0-D3(BJ)": 11.58, "r²SCAN-D4": 12.08, "B2GP-PLYP-D3(BJ)": 10.47, "CCSD(T)": 11.38}, {"member": "e⁻ + PdCl → Pd⁺ + Cl + 2 e⁻", "note": "The spin–orbit shift, which is only rough for a transition metal's ions, is 0.12 eV for this value.", "ωB97M-V": 11.09, "PBE0-D3(BJ)": 11.26, "r²SCAN-D4": 11.55, "B2GP-PLYP-D3(BJ)": 11.08, "CCSD(T)": 11.09}, {"member": "e⁻ + PtCl → Pt⁺ + Cl + 2 e⁻", "ωB97M-V": 12.07, "PBE0-D3(BJ)": 12.33, "r²SCAN-D4": 12.58, "B2GP-PLYP-D3(BJ)": 12.17, "CCSD(T)": 12.11}, {"member": "e⁻ + CuCl → Cu⁺ + Cl + 2 e⁻", "ωB97M-V": 11.49, "PBE0-D3(BJ)": 11.61, "r²SCAN-D4": 12.04, "B2GP-PLYP-D3(BJ)": 11.47, "CCSD(T)": 11.48}, {"member": "e⁻ + AgCl → Ag⁺ + Cl + 2 e⁻", "ωB97M-V": 10.59, "PBE0-D3(BJ)": 10.74, "r²SCAN-D4": 10.98, "B2GP-PLYP-D3(BJ)": 10.64, "CCSD(T)": 10.68}, {"member": "e⁻ + AuCl → Au⁺ + Cl + 2 e⁻", "ωB97M-V": 11.87, "PBE0-D3(BJ)": 12.19, "r²SCAN-D4": 12.65, "B2GP-PLYP-D3(BJ)": 12.07, "CCSD(T)": 12.04}, {"member": "e⁻ + ZnCl → Zn⁺ + Cl + 2 e⁻", "ωB97M-V": 11.55, "PBE0-D3(BJ)": 11.52, "r²SCAN-D4": 11.78, "B2GP-PLYP-D3(BJ)": 11.39, "CCSD(T)": 11.49}, {"member": "e⁻ + CdCl → Cd⁺ + Cl + 2 e⁻", "ωB97M-V": 10.8, "PBE0-D3(BJ)": 10.78, "r²SCAN-D4": 10.98, "B2GP-PLYP-D3(BJ)": 10.69, "CCSD(T)": 10.76}, {"member": "e⁻ + BCl → B⁺ + Cl + 2 e⁻", "ωB97M-V": 13.59, "PBE0-D3(BJ)": 13.89, "r²SCAN-D4": 14.02, "B2GP-PLYP-D3(BJ)": 13.59, "CCSD(T)": 13.44}, {"member": "e⁻ + AlCl → Al⁺ + Cl + 2 e⁻", "ωB97M-V": 10.96, "PBE0-D3(BJ)": 11.19, "r²SCAN-D4": 11.31, "B2GP-PLYP-D3(BJ)": 11.03, "CCSD(T)": 11.14}, {"member": "e⁻ + GaCl → Ga⁺ + Cl + 2 e⁻", "ωB97M-V": 10.67, "PBE0-D3(BJ)": 10.77, "r²SCAN-D4": 10.96, "B2GP-PLYP-D3(BJ)": 10.69, "CCSD(T)": 10.69}, {"member": "e⁻ + CCl → C⁺ + Cl + 2 e⁻", "ωB97M-V": 15.49, "PBE0-D3(BJ)": 15.82, "r²SCAN-D4": 15.97, "B2GP-PLYP-D3(BJ)": 15.35, "CCSD(T)": 15.27}, {"member": "e⁻ + SiCl → Si⁺ + Cl + 2 e⁻", "ωB97M-V": 12.36, "PBE0-D3(BJ)": 12.61, "r²SCAN-D4": 12.74, "B2GP-PLYP-D3(BJ)": 12.33, "CCSD(T)": 12.44}, {"member": "e⁻ + GeCl → Ge⁺ + Cl + 2 e⁻", "ωB97M-V": 11.73, "PBE0-D3(BJ)": 11.92, "r²SCAN-D4": 12.12, "B2GP-PLYP-D3(BJ)": 11.75, "CCSD(T)": 11.77}, {"member": "e⁻ + SnCl → Sn⁺ + Cl + 2 e⁻", "ωB97M-V": 10.92, "PBE0-D3(BJ)": 11.04, "r²SCAN-D4": 11.21, "B2GP-PLYP-D3(BJ)": 10.92, "CCSD(T)": 10.94}, {"member": "e⁻ + PbCl → Pb⁺ + Cl + 2 e⁻", "ωB97M-V": 10.22, "PBE0-D3(BJ)": 10.33, "r²SCAN-D4": 10.47, "B2GP-PLYP-D3(BJ)": 10.23, "CCSD(T)": 10.21}, {"member": "e⁻ + NCl → N⁺ + Cl + 2 e⁻", "ωB97M-V": 17.36, "PBE0-D3(BJ)": 17.7, "r²SCAN-D4": 17.82, "B2GP-PLYP-D3(BJ)": 17.15, "CCSD(T)": 17.11}, {"member": "e⁻ + PCl → P⁺ + Cl + 2 e⁻", "ωB97M-V": 13.69, "PBE0-D3(BJ)": 13.99, "r²SCAN-D4": 14.12, "B2GP-PLYP-D3(BJ)": 13.62, "CCSD(T)": 13.68}, {"member": "e⁻ + AsCl → As⁺ + Cl + 2 e⁻", "note": "One determinant may give only part of the spin–orbit lowering of the free As⁺, so thresholds that produce it may be too high.", "ωB97M-V": 12.79, "PBE0-D3(BJ)": 13.05, "r²SCAN-D4": 13.26, "B2GP-PLYP-D3(BJ)": 12.76, "CCSD(T)": 12.77}, {"member": "e⁻ + SbCl → Sb⁺ + Cl + 2 e⁻", "note": "One determinant may give only part of the spin–orbit lowering of the free Sb⁺, so thresholds that produce it may be too high.", "ωB97M-V": 11.74, "PBE0-D3(BJ)": 11.92, "r²SCAN-D4": 12.09, "B2GP-PLYP-D3(BJ)": 11.68, "CCSD(T)": 11.69}, {"member": "e⁻ + BiCl → Bi⁺ + Cl + 2 e⁻", "note": "One determinant may give only part of the spin–orbit lowering of the free Bi⁺, so thresholds that produce it may be too high.", "ωB97M-V": 10.34, "PBE0-D3(BJ)": 10.5, "r²SCAN-D4": 10.64, "B2GP-PLYP-D3(BJ)": 10.29, "CCSD(T)": 10.24}, {"member": "e⁻ + ClO → O⁺ + Cl + 2 e⁻", "note": "ωB97M-V is 0.46 eV from CCSD(T) for this value, so the main value is unsure.", "ωB97M-V": 16.57, "PBE0-D3(BJ)": 16.65, "r²SCAN-D4": 16.64, "B2GP-PLYP-D3(BJ)": 16.17, "CCSD(T)": 16.11}, {"member": "e⁻ + SCl → S⁺ + Cl + 2 e⁻", "ωB97M-V": 13.39, "PBE0-D3(BJ)": 13.44, "r²SCAN-D4": 13.45, "B2GP-PLYP-D3(BJ)": 13.05, "CCSD(T)": 13.05}, {"member": "e⁻ + SeCl → Se⁺ + Cl + 2 e⁻", "ωB97M-V": 12.43, "PBE0-D3(BJ)": 12.54, "r²SCAN-D4": 12.63, "B2GP-PLYP-D3(BJ)": 12.24, "CCSD(T)": 12.19}, {"member": "e⁻ + TeCl → Te⁺ + Cl + 2 e⁻", "ωB97M-V": 11.65, "PBE0-D3(BJ)": 11.71, "r²SCAN-D4": 11.75, "B2GP-PLYP-D3(BJ)": 11.46, "CCSD(T)": 11.42}, {"member": "e⁻ + BrCl → Br⁺ + Cl + 2 e⁻", "ωB97M-V": 13.87, "PBE0-D3(BJ)": 13.99, "r²SCAN-D4": 14.05, "B2GP-PLYP-D3(BJ)": 13.72, "CCSD(T)": 13.79}, {"member": "e⁻ + ICl → I⁺ + Cl + 2 e⁻", "ωB97M-V": 12.36, "PBE0-D3(BJ)": 12.49, "r²SCAN-D4": 12.49, "B2GP-PLYP-D3(BJ)": 12.23, "CCSD(T)": 12.29}], "agreement": {"margin": 0.05, "all methods": {"on_each_member's_sign": {"agree": 54, "disagree": 0}, "on_each_pair's_order": {"agree": 1207, "disagree": 134, "too_close_to_tell": 90}}, "PBE0-D3(BJ) against ωB97M-V": {"on_each_member's_sign": {"agree": 54, "disagree": 0}, "on_each_pair's_order": {"agree": 1336, "disagree": 23, "too_close_to_tell": 72}, "mean_difference": 0.109, "mean_absolute_difference_as_percent_of_the_mean_size": 1.3, "mean_absolute_difference_in_changes_between_members_as_percent_of_their_mean_size": 9.9}, "r²SCAN-D4 against ωB97M-V": {"on_each_member's_sign": {"agree": 54, "disagree": 0}, "on_each_pair's_order": {"agree": 1287, "disagree": 67, "too_close_to_tell": 77}, "mean_difference": 0.272, "mean_absolute_difference_as_percent_of_the_mean_size": 2.6, "mean_absolute_difference_in_changes_between_members_as_percent_of_their_mean_size": 16.2}, "B2GP-PLYP-D3(BJ) against ωB97M-V": {"on_each_member's_sign": {"agree": 54, "disagree": 0}, "on_each_pair's_order": {"agree": 1301, "disagree": 51, "too_close_to_tell": 79}, "mean_difference": -0.0783, "mean_absolute_difference_as_percent_of_the_mean_size": 1.0, "mean_absolute_difference_in_changes_between_members_as_percent_of_their_mean_size": 12.2}, "CCSD(T) against ωB97M-V": {"on_each_member's_sign": {"agree": 54, "disagree": 0}, "on_each_pair's_order": {"agree": 1329, "disagree": 23, "too_close_to_tell": 79}, "mean_difference": -0.0437, "mean_absolute_difference_as_percent_of_the_mean_size": 1.0, "mean_absolute_difference_in_changes_between_members_as_percent_of_their_mean_size": 11.5}}}, {"quantity": "the threshold at 0 K of dissociative attachment, with the electron on what remains, in eV", "methods_and_checks": ["A threshold is the least energy that an electron has to bring for the parts at rest, with no barrier or resonance calculated, and a negative one means that the step gives out energy. Single points in PySCF, in a triple-zeta basis with diffuse functions (quadruple zeta for CCSD(T)), on ωB97X-D3(BJ) structures, with a shared spin–orbit shift and, unless the value is vertical, zero-point energy. A member may never have been made. Each ion has the lowest form that any start reached. Other isomers weren't searched for, and may lie lower. Thresholds of attachment aren't checked against measurements."], "members": [{"member": "e⁻ + LiCl → Li⁻ + Cl", "ωB97M-V": 4.37, "PBE0-D3(BJ)": 4.13, "r²SCAN-D4": 4.28, "B2GP-PLYP-D3(BJ)": 4.27, "CCSD(T)": 4.17}, {"member": "e⁻ + LaCl → La⁻ + Cl", "note": "The methods disagree on the spin of LaCl: the triplet is lower in r²SCAN-D4, by up to 0.02 eV. The relaxed LaCl is taken as the singlet in every method. In ωB97M-V, LaCl is a mixture of spins (⟨S²⟩ is 0.33, against 0.00 for a pure singlet), and no energy is corrected for that. Its own record has more doubts.", "ωB97M-V": 4.89, "PBE0-D3(BJ)": 4.67, "r²SCAN-D4": 4.7, "B2GP-PLYP-D3(BJ)": 4.87, "CCSD(T)": 4.6}, {"member": "e⁻ + TiCl → Ti⁻ + Cl", "ωB97M-V": 4.27, "PBE0-D3(BJ)": 4.32, "r²SCAN-D4": 4.32, "B2GP-PLYP-D3(BJ)": 4.39, "CCSD(T)": 4.33}, {"member": "e⁻ + ZrCl → Zr⁻ + Cl", "note": "The doublet of ZrCl lies too close to its quartet to be sure of its spin. One determinant may give only part of the spin–orbit lowering of the free Zr⁻, so thresholds that produce it may be too high.", "ωB97M-V": 4.35, "PBE0-D3(BJ)": 4.4, "r²SCAN-D4": 4.42, "B2GP-PLYP-D3(BJ)": 4.43, "CCSD(T)": 4.17}, {"member": "e⁻ + VCl → V⁻ + Cl", "ωB97M-V": 3.82, "PBE0-D3(BJ)": 3.88, "r²SCAN-D4": 4.03, "B2GP-PLYP-D3(BJ)": 3.85, "CCSD(T)": 3.77}, {"member": "e⁻ + NbCl → Nb⁻ + Cl", "note": "One determinant may give only part of the spin–orbit lowering of the free Nb⁻, so thresholds that produce it may be too high.", "ωB97M-V": 3.83, "PBE0-D3(BJ)": 3.97, "r²SCAN-D4": 4.04, "B2GP-PLYP-D3(BJ)": 3.9, "CCSD(T)": 3.66}, {"member": "e⁻ + TaCl → Ta⁻ + Cl", "note": "The methods disagree on the spin of TaCl: the quintet is lower in PBE0-D3(BJ) and r²SCAN-D4, by up to 0.22 eV. The relaxed TaCl is taken as the triplet in every method. The spin–orbit shift, which is only rough for a transition metal's ions, is 0.26 eV for this value. Its own record has more doubts.", "ωB97M-V": 4.5, "PBE0-D3(BJ)": 4.19, "r²SCAN-D4": 4.22, "B2GP-PLYP-D3(BJ)": 4.47, "CCSD(T)": 4.31}, {"member": "e⁻ + CrCl → Cr⁻ + Cl", "ωB97M-V": 3.36, "PBE0-D3(BJ)": 3.44, "r²SCAN-D4": 3.52, "B2GP-PLYP-D3(BJ)": 3.37, "CCSD(T)": 3.25}, {"member": "e⁻ + MoCl → Mo⁻ + Cl", "ωB97M-V": 3.23, "PBE0-D3(BJ)": 3.4, "r²SCAN-D4": 3.44, "B2GP-PLYP-D3(BJ)": 3.27, "CCSD(T)": 3.02}, {"member": "e⁻ + WCl → W⁻ + Cl", "ωB97M-V": 3.22, "PBE0-D3(BJ)": 3.42, "r²SCAN-D4": 3.55, "B2GP-PLYP-D3(BJ)": 3.31, "CCSD(T)": 3.04}, {"member": "e⁻ + FeCl → Fe⁻ + Cl", "note": "The methods disagree on the spin of FeCl: the quartet is lower in ωB97M-V, by up to 0.14 eV. The relaxed FeCl is taken as the sextet in every method.", "ωB97M-V": 3.23, "PBE0-D3(BJ)": 3.45, "r²SCAN-D4": 3.43, "B2GP-PLYP-D3(BJ)": 3.33, "CCSD(T)": 3.52}, {"member": "e⁻ + RuCl → Ru⁻ + Cl", "note": "ωB97M-V is 0.39 eV from CCSD(T) for this value, so the main value is unsure. The spin–orbit shift, which is only rough for a transition metal's ions, is 0.11 eV for this value. Its own record has more doubts.", "ωB97M-V": 3.0, "PBE0-D3(BJ)": 2.92, "r²SCAN-D4": 2.92, "B2GP-PLYP-D3(BJ)": 2.81, "CCSD(T)": 2.61}, {"member": "e⁻ + OsCl → Os⁻ + Cl", "note": "The spin–orbit shift, which is only rough for a transition metal's ions, is 0.22 eV for this value.", "ωB97M-V": 2.78, "PBE0-D3(BJ)": 2.7, "r²SCAN-D4": 2.79, "B2GP-PLYP-D3(BJ)": 2.64, "CCSD(T)": 2.47}, {"member": "e⁻ + CoCl → Co⁻ + Cl", "note": "The double hybrid lies 0.63 eV outside the other functionals' range for this value. Either side may be wrong, as where one determinant describes a species badly. In the reference determinant of CCSD(T), CoCl is a mixture of spins (⟨S²⟩ is 2.62, against 2.00 for a pure triplet), which makes CCSD(T) and B2GP-PLYP-D3(BJ) less sure. Its own record has more doubts.", "ωB97M-V": 3.16, "PBE0-D3(BJ)": 3.01, "r²SCAN-D4": 3.05, "B2GP-PLYP-D3(BJ)": 2.37, "CCSD(T)": 2.88}, {"member": "e⁻ + RhCl → Rh⁻ + Cl", "note": "ωB97M-V is 0.40 eV from CCSD(T) for this value, so the main value is unsure. One determinant may give only part of the spin–orbit lowering of the free Rh⁻, so thresholds that produce it may be too high.", "ωB97M-V": 2.73, "PBE0-D3(BJ)": 2.6, "r²SCAN-D4": 2.56, "B2GP-PLYP-D3(BJ)": 2.5, "CCSD(T)": 2.33}, {"member": "e⁻ + IrCl → Ir⁻ + Cl", "note": "ωB97M-V is 0.41 eV from CCSD(T) for this value, so the main value is unsure. The spin–orbit shift, which is only rough for a transition metal's ions, is 0.20 eV for this value.", "ωB97M-V": 2.21, "PBE0-D3(BJ)": 2.08, "r²SCAN-D4": 2.12, "B2GP-PLYP-D3(BJ)": 1.96, "CCSD(T)": 1.8}, {"member": "e⁻ + NiCl → Ni⁻ + Cl", "note": "The double hybrid lies 0.92 eV outside the other functionals' range for this value. Either side may be wrong, as where one determinant describes a species badly. In the reference determinant of B2GP-PLYP-D3(BJ), NiCl is a mixture of spins (⟨S²⟩ is 1.59, against 0.75 for a pure doublet), which makes B2GP-PLYP-D3(BJ) less sure. Its own record has more doubts.", "ωB97M-V": 2.94, "PBE0-D3(BJ)": 2.74, "r²SCAN-D4": 2.82, "B2GP-PLYP-D3(BJ)": 1.83, "CCSD(T)": 2.61}, {"member": "e⁻ + PdCl → Pd⁻ + Cl", "ωB97M-V": 2.6, "PBE0-D3(BJ)": 2.4, "r²SCAN-D4": 2.45, "B2GP-PLYP-D3(BJ)": 2.31, "CCSD(T)": 2.31}, {"member": "e⁻ + PtCl → Pt⁻ + Cl", "note": "ωB97M-V is 0.54 eV from CCSD(T) for this value, so the main value is unsure.", "ωB97M-V": 1.67, "PBE0-D3(BJ)": 1.44, "r²SCAN-D4": 1.32, "B2GP-PLYP-D3(BJ)": 1.28, "CCSD(T)": 1.13}, {"member": "e⁻ + CuCl → Cu⁻ + Cl", "ωB97M-V": 2.7, "PBE0-D3(BJ)": 2.53, "r²SCAN-D4": 2.52, "B2GP-PLYP-D3(BJ)": 2.58, "CCSD(T)": 2.51}, {"member": "e⁻ + AgCl → Ag⁻ + Cl", "note": "ωB97M-V is 0.39 eV from CCSD(T) for this value, so the main value is unsure.", "ωB97M-V": 2.24, "PBE0-D3(BJ)": 1.98, "r²SCAN-D4": 1.97, "B2GP-PLYP-D3(BJ)": 1.93, "CCSD(T)": 1.85}, {"member": "e⁻ + AuCl → Au⁻ + Cl", "note": "ωB97M-V is 0.49 eV from CCSD(T) for this value, so the main value is unsure.", "ωB97M-V": 1.09, "PBE0-D3(BJ)": 0.85, "r²SCAN-D4": 0.78, "B2GP-PLYP-D3(BJ)": 0.7, "CCSD(T)": 0.6}, {"member": "e⁻ + BCl → B⁻ + Cl", "ωB97M-V": 5.02, "PBE0-D3(BJ)": 4.78, "r²SCAN-D4": 4.68, "B2GP-PLYP-D3(BJ)": 4.91, "CCSD(T)": 4.95}, {"member": "e⁻ + AlCl → Al⁻ + Cl", "ωB97M-V": 4.98, "PBE0-D3(BJ)": 4.6, "r²SCAN-D4": 4.56, "B2GP-PLYP-D3(BJ)": 4.85, "CCSD(T)": 4.74}, {"member": "e⁻ + GaCl → Ga⁻ + Cl", "note": "One determinant may give only part of the spin–orbit lowering of the free Ga⁻, so thresholds that produce it may be too high.", "ωB97M-V": 4.58, "PBE0-D3(BJ)": 4.4, "r²SCAN-D4": 4.38, "B2GP-PLYP-D3(BJ)": 4.57, "CCSD(T)": 4.46}, {"member": "e⁻ + CCl → C⁻ + Cl", "ωB97M-V": 2.86, "PBE0-D3(BJ)": 2.9, "r²SCAN-D4": 2.82, "B2GP-PLYP-D3(BJ)": 2.85, "CCSD(T)": 2.83}, {"member": "e⁻ + SiCl → Si⁻ + Cl", "ωB97M-V": 3.19, "PBE0-D3(BJ)": 2.97, "r²SCAN-D4": 2.92, "B2GP-PLYP-D3(BJ)": 3.08, "CCSD(T)": 2.92}, {"member": "e⁻ + GeCl → Ge⁻ + Cl", "ωB97M-V": 2.91, "PBE0-D3(BJ)": 2.78, "r²SCAN-D4": 2.73, "B2GP-PLYP-D3(BJ)": 2.87, "CCSD(T)": 2.7}, {"member": "e⁻ + SnCl → Sn⁻ + Cl", "ωB97M-V": 2.77, "PBE0-D3(BJ)": 2.64, "r²SCAN-D4": 2.6, "B2GP-PLYP-D3(BJ)": 2.73, "CCSD(T)": 2.57}, {"member": "e⁻ + PbCl → Pb⁻ + Cl", "ωB97M-V": 2.88, "PBE0-D3(BJ)": 2.76, "r²SCAN-D4": 2.7, "B2GP-PLYP-D3(BJ)": 2.85, "CCSD(T)": 2.69}, {"member": "e⁻ + PCl → P⁻ + Cl", "ωB97M-V": 2.65, "PBE0-D3(BJ)": 2.71, "r²SCAN-D4": 2.74, "B2GP-PLYP-D3(BJ)": 2.61, "CCSD(T)": 2.51}, {"member": "e⁻ + AsCl → As⁻ + Cl", "ωB97M-V": 2.38, "PBE0-D3(BJ)": 2.44, "r²SCAN-D4": 2.44, "B2GP-PLYP-D3(BJ)": 2.37, "CCSD(T)": 2.26}, {"member": "e⁻ + SbCl → Sb⁻ + Cl", "ωB97M-V": 2.09, "PBE0-D3(BJ)": 2.13, "r²SCAN-D4": 2.14, "B2GP-PLYP-D3(BJ)": 2.11, "CCSD(T)": 2.0}, {"member": "e⁻ + BiCl → Bi⁻ + Cl", "ωB97M-V": 1.98, "PBE0-D3(BJ)": 2.03, "r²SCAN-D4": 2.04, "B2GP-PLYP-D3(BJ)": 2.01, "CCSD(T)": 1.9}, {"member": "e⁻ + ClO → O⁻ + Cl", "ωB97M-V": 1.31, "PBE0-D3(BJ)": 1.45, "r²SCAN-D4": 1.46, "B2GP-PLYP-D3(BJ)": 1.14, "CCSD(T)": 1.21}, {"member": "e⁻ + SCl → S⁻ + Cl", "ωB97M-V": 0.88, "PBE0-D3(BJ)": 0.97, "r²SCAN-D4": 0.95, "B2GP-PLYP-D3(BJ)": 0.79, "CCSD(T)": 0.77}, {"member": "e⁻ + SeCl → Se⁻ + Cl", "ωB97M-V": 0.74, "PBE0-D3(BJ)": 0.82, "r²SCAN-D4": 0.79, "B2GP-PLYP-D3(BJ)": 0.68, "CCSD(T)": 0.65}, {"member": "e⁻ + TeCl → Te⁻ + Cl", "ωB97M-V": 0.75, "PBE0-D3(BJ)": 0.81, "r²SCAN-D4": 0.79, "B2GP-PLYP-D3(BJ)": 0.73, "CCSD(T)": 0.69}, {"member": "e⁻ + BrCl → Br⁻ + Cl", "ωB97M-V": -1.07, "PBE0-D3(BJ)": -1.02, "r²SCAN-D4": -1.09, "B2GP-PLYP-D3(BJ)": -1.18, "CCSD(T)": -1.14}, {"member": "e⁻ + ICl → I⁻ + Cl", "ωB97M-V": -0.89, "PBE0-D3(BJ)": -0.84, "r²SCAN-D4": -0.9, "B2GP-PLYP-D3(BJ)": -0.95, "CCSD(T)": -0.9}], "agreement": {"margin": 0.05, "all methods": {"on_each_member's_sign": {"agree": 40, "disagree": 0}, "on_each_pair's_order": {"agree": 699, "disagree": 50, "too_close_to_tell": 31}}, "PBE0-D3(BJ) against ωB97M-V": {"on_each_member's_sign": {"agree": 40, "disagree": 0}, "on_each_pair's_order": {"agree": 731, "disagree": 9, "too_close_to_tell": 40}, "mean_difference": -0.0587, "mean_absolute_difference_as_percent_of_the_mean_size": 5.0, "mean_absolute_difference_in_changes_between_members_as_percent_of_their_mean_size": 11.4}, "r²SCAN-D4 against ωB97M-V": {"on_each_member's_sign": {"agree": 40, "disagree": 0}, "on_each_pair's_order": {"agree": 731, "disagree": 12, "too_close_to_tell": 37}, "mean_difference": -0.055, "mean_absolute_difference_as_percent_of_the_mean_size": 5.5, "mean_absolute_difference_in_changes_between_members_as_percent_of_their_mean_size": 13.3}, "B2GP-PLYP-D3(BJ) against ωB97M-V": {"on_each_member's_sign": {"agree": 40, "disagree": 0}, "on_each_pair's_order": {"agree": 716, "disagree": 30, "too_close_to_tell": 34}, "mean_difference": -0.12, "mean_absolute_difference_as_percent_of_the_mean_size": 5.2, "mean_absolute_difference_in_changes_between_members_as_percent_of_their_mean_size": 13.6}, "CCSD(T) against ωB97M-V": {"on_each_member's_sign": {"agree": 40, "disagree": 0}, "on_each_pair's_order": {"agree": 732, "disagree": 15, "too_close_to_tell": 33}, "mean_difference": -0.186, "mean_absolute_difference_as_percent_of_the_mean_size": 7.1, "mean_absolute_difference_in_changes_between_members_as_percent_of_their_mean_size": 10.8}}}]}